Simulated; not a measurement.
{"formula": "AlNS2Cl4", "space_group": "Pnma", "property": "refractive index and optical absorption", "method": {"name": "r²SCAN+rVV10 by independent particles, moved to HSE06's gap, without excitons, local fields, phonons or spin–orbit coupling", "program": "dft", "known_error": "In our tests on three crystals of molecules or rare-gas atoms the refractive index was 6 to 9% too high, partly because their relaxed cells are denser than the measured ones."}, "notes": ["Local fields, which are strong in a molecule or a molecular ion, would lower the index most along its bonds, and can halve the birefringence.", "The onsets rest on HSE06's gap, which is too narrow in such crystals, and leave out excitons, which lower a real edge and so take back much of that error, or reverse it. In our two tests, that gap lay 0.3 and 0.4 eV above the measured edge of absorption.", "Coordinates of k are in the reciprocal axes of the conventional cell.", "The remaining notes are on the crystal's structure and ground state.", "In a crystal of molecules, the gap in r²SCAN+rVV10 was typically 35 to 45% narrower than by G₀W₀ in our tests."], "structure": {"cell": {"a": 10.635, "b": 7.108, "c": 10.781}, "sites": [["Al", "4c", 0.1059, 0.25, 0.2157], ["N", "4c", 0.15, 0.25, 0.716], ["S", "4c", 0.1178, 0.25, 0.8507], ["S", "4c", 0.1788, 0.25, 0.5803], ["Cl", "4c", 0.2714, 0.25, 0.1014], ["Cl", "4c", 0.4458, 0.25, 0.4077], ["Cl", "8d", 0.1047, 0.007, 0.3327]], "relaxed_in": "r²SCAN+rVV10", "starting_structure": "a measured one from the Crystallography Open Database"}, "values": {"refractive_index_at_long_wavelengths": 2.0, "electronic_permittivity": 4.15, "refractive_index_at_589_nm": 2.17, "refractive_index_at_589_nm_by_polarisation": {"along a": 1.77, "along b": 1.75, "along c": 2.99}, "birefringence_at_long_wavelengths": 0.866, "birefringence_at_589_nm": 1.236, "abbe_number": 6.0, "onset_of_direct_absorption_at_1_per_μm_eV": 3.12, "onset_above_band_gap_eV": 0.1, "onset_of_direct_absorption_at_10_per_μm_eV": 3.2, "direct_absorption_at_589_nm_per_μm": 0, "efficiency_of_an_ideal_solar_cell_0.5_μm_thick_by_direct_absorption_percent": 3.3}, "ground_state": {"method": "r²SCAN+rVV10", "program": "dft", "energy_above_hull_meV_per_atom": 123, "magnetic_order": "none"}, "notes_on_the_results": {"notes": ["Every transition is moved up by 0.72 eV, which makes the least direct gap 3.05 eV, as in HSE06. The band gap in HSE06 is 3.02 eV, and without phonons nothing is absorbed between the two.", "The transition across r²SCAN+rVV10's least direct gap, at a point near k = (0.12, 0, 0), is forbidden or nearly so: its Kane energy 2|p|²/m is under 0.01 eV. The first transition at that point whose mean Kane energy is 1 eV or more lies 0.26 eV higher.", "The polarisations' onsets lie close together: their spread, from where one reaches 1 per μm to where all do, is 0.04 eV.", "Up to 10 eV, the mean ε₂, smoothed by 0.1 eV, has peaks of 16 at 3.4 eV, 3.0 at 4.2 eV and 0.29 at 5.6 eV.", "The mean indices, the absorption, its onsets and the efficiency are from n and k averaged over the three principal polarisations, whose permittivities are the eigenvalues of the complex tensor. The electronic permittivity is the mean of those eigenvalues in the static limit, and so needn't be the mean index squared.", "Sunlight (AM1.5G) offers 1.7 mA/cm² above the band gap of 3.02 eV, of which a film 500 nm thick on a mirror, with no reflection at its front, absorbs 1.3. With only the radiative loss of a perfect absorber with that gap, a film's efficiency would be 3.3%.", "At photon energies where a polarisation has a negative ε₁ and an ε₂ under 0.05, it reflects light and hardly absorbs it, so its k counts as zero in the absorption, the onsets and the efficiency.", "The remaining notes are on the crystal's structure and ground state.", "Its volume ends 7% smaller than in the measured structure from which it began. The calculation leaves out thermal and zero-point expansion."]}, "run_times": {"this_property": ["HSE06 single point with band energies (32 atoms, 12 k-points, bands at 9 k-points): 38 s on 32 vCPUs (Intel Xeon).", "r²SCAN+rVV10 single point with independent-particle optics (32 atoms, 24 k-points, 12-point k-mesh for the optics, 243 bands, k·p interpolation between the k-points): 72 s on 16 vCPUs (Intel Xeon).", "r²SCAN+rVV10 single point with independent-particle optics (32 atoms, 24 k-points, 1 k-point for the optics, 56 empty bands): 34 s on 16 vCPUs (Intel Xeon).", "Together these used 49 vCPU-minutes."]}}